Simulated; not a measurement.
{"formula": "Ba2CoRhO6", "space_group": "I4/mmm", "property": "optical response and colour of a metal", "method": {"name": "r²SCAN+U (U = 2.3 eV on Co)", "program": "dft", "known_error": "In our tests on 21 metals, its reflectance near 633 nm missed the measured one by 4 percentage points in the median, but by 19 to 28 in copper, TiN and AuAl₂, and in an earlier test by 38 in VN."}, "notes": ["The spectrum is that of independent particles, without local fields or spin–orbit coupling. The free electrons' damping isn't calculated, but taken as 0.1 eV. The transitions between bands are smeared by 0.1 eV, and their lifetimes, which would smooth peaks and dips, are left out.", "A reflectance is a flat surface's at normal incidence, and the colour is that of its mirror reflection in daylight. They and ε are means over polarisations. The film is free-standing and has that mean ε, and the sunlight is AM1.5G. The sphere is far smaller than the wavelength, and a value for a range is a mean over photon energy. The dip is the lowest clear local minimum from 390 to 750 nm, and its place is only rough.", "These are the figures of the magnetic order that is given, and can change much with that order. The plasma energy and colour can be far off if the moments are false.", "The lowest plasmon is taken as the first energy at which ε₁ rises through zero with an ε₂ under 2, or under 5 if that zero is sharp.", "The remaining notes are on the crystal's structure and ground state.", "r²SCAN+U can choose the wrong magnetic order, or give one to a crystal that really has none."], "caution": "The crystal's structure or ground state is in some doubt; see the notes after the results.", "structure": {"cell": {"a": 5.738, "c": 7.797}, "sites": [["Ba", "4d", 0, 0.5, 0.25], ["Co", "2a", 0, 0, 0], ["Rh", "2b", 0, 0, 0.5], ["O", "4e", 0, 0, 0.2438], ["O", "8h", 0.2586, 0.2586, 0]], "relaxed_in": "r²SCAN+U (U = 2.3 eV on Co)", "starting_structure": "a calculated one from the Alexandria database"}, "values": {"unscreened_plasma_energy_of_free_electrons_eV": 1.93, "least_unscreened_plasma_energy_over_polarisations_eV": 1.66, "polarisation_of_plasmon_and_onset": "along c", "lowest_plasmon_eV": null, "interband_onset_eV": null, "reflectance_percent": {"450 nm": 16, "550 nm": 28, "633 nm": 36, "650 nm": 37}, "permittivity_at_633_nm": {"ε1": 2.1, "ε2": 8.8}, "dip_in_reflectance": {"wavelength_nm": 480, "reflectance_percent": 14}, "interband_ε2": {"0.5 eV": 2.0, "0.75 eV": 4.9, "1 eV": 3.1, "1.25 eV": 4.8, "1.5 eV": 9.1, "2 eV": 8.3, "3 eV": 4.2, "5 eV": 4.7}, "colour_CIELAB": {"L*": 60, "a*": 9, "b*": 21, "C*": 23}, "sunlight_absorbed_by_an_opaque_piece_percent": 70, "daylight_through_a_10_nm_film_percent": 59, "width_of_hyperbolic_range_eV": 0.0, "absorption_of_a_small_sphere_in_water_um2_per_um3": {"400 to 700 nm": 17, "700 to 1350 nm": 5.6}, "mean_interband_ε2_from_800_to_2500_nm": 4.8}, "ground_state": {"method": "r²SCAN+U", "program": "dft", "energy_above_hull_meV_per_atom": 29, "magnetic_order": "ferromagnetic", "kind_of_order_is_decided_in_this_method": false}, "notes_on_the_results": {"notes": ["The free electrons' plasma energy is 1.93 eV (1.7 across c and 2.4 along c). The plasmon is given for light polarised along c, where the crystal conducts best. That polarisation's ε₁ first rises through zero at 0.93 eV, but with an ε₂ of 5.6 that is too damped to count as a plasmon. That polarisation has no plasmon up to 24 eV.", "Up to 8 eV, the mean ε₂ of the transitions between bands has local peaks of 4.8 at 0.8 eV, 11 at 1.8 eV, 6.1 at 3.5 eV and 4.7 at 5.0 eV. For light polarised along c, the ε₂ of the transitions between bands is already over 1 at 0.3 eV, the lowest energy that is looked at, so no onset is given.", "At 633 nm, depending on the polarisation, it reflects 35% across c and 38% along c, a contrast of 2 points by the unrounded values.", "Between 0.5 and 5 eV, a small sphere of it in water absorbs with its most prominent peak at 2.30 eV, where its cross-section for each volume is 26 μm² per μm³ and ε is 0.24 + 5.8i for the polarisation that absorbs most. By 5 eV that cross-section has risen further, to 44. The sphere's plasmon needs ε₁ near −3.5 and a small ε₂.", "From 0.53 eV to 0.93 eV, ε₁ is negative for one polarisation and positive for another, and that is the widest of several such stretches. But to count as hyperbolic it has to be larger in size than ε₂ in both, and no such range is 0.05 eV wide. Within that stretch it comes nearest at 0.57 eV, where ε is 2.1 + 2.9i across c and −4.4 + 7.2i along c.", "The remaining notes are on the crystal's structure and ground state.", "The Co and Rh ions lie on a symmetry axis and, by a rough count from the net moment, may have their d level partly filled, and no run started from a Jahn–Teller distortion that alternates from ion to ion. So r²SCAN+U could have missed a gap that needs such a distortion, or an order of the orbitals or charges.", "The crystal comes out as a metal with its U, which suits insulators: a U favours moments, and an order of charges or orbitals that would open a gap can be missed.", "The ground state leaves out spin–orbit coupling, which is strong on Rh, and can change or remove the moments, and with them the order and any gap."]}, "run_times": {"this_property": ["r²SCAN+U single point with independent-particle optics (10 atoms, 1,024 k-points, 109 bands, k·p interpolation between the k-points, spin-polarised): 56 s on 16 vCPUs (AMD EPYC)."]}}